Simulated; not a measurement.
{"formula": "K3(CO3)F", "space_group": "R-3c", "property": "point defect", "of": {"defect": "O vacancy"}, "method": {"name": "r²SCAN supercell at one k-point, searched from several starting structures in PBEsol, corrected for its size, and set against HSE06's band edges", "program": "VASP 6.6.1, with our DFT code for the band edges and the permittivity, and pydefect 0.10.1 for the correction", "known_error": "Seven anion vacancies' levels were 0.6 eV from measured ones on average; formation energies were 0.5 eV off for Schottky and Frenkel pairs, nearly all in halides, and a like calculation of neutral oxygen vacancies was 0.8 eV off."}, "notes": ["Charges from +2 to 0 were calculated, in a supercell of 64 atoms whose images lie 10.1 Å apart. There, at one mean-value k-point, away from Γ, VASP relaxed five defect structures with PBEsol, and then, with r²SCAN, the best at each charge that the defect held. A relaxation stops, often at its first step in the second functional, once it is predicted to gain under 4 meV more in the first or 8 meV in the second, and that gain is counted. One that runs out of steps may have up to 50 meV left. The size correction (after Kumagai and Oba) uses a static permittivity of 6.0 to 6.6 by axis.", "The remaining notes are on the crystal's structure and ground state.", "The gap in r²SCAN is typically 20 to 30% too narrow, by our tests."], "caution": "Some of these results are doubtful; see the notes after them.", "structure": {"cell": {"a": 7.421, "c": 16.106}, "sites": [["K", "18e", 0.4305, 0, 0.25], ["C", "6a", 0, 0, 0.25], ["O", "18e", 0.8254, 0, 0.25], ["F", "6b", 0, 0, 0]], "relaxed_in": "r²SCAN", "starting_structure": "a measured one from the Crystallography Open Database"}, "values": {"host_band_gap_eV": 5.87, "stable_charges": [2, 1, 0], "further_charges_may_be_stable": true, "transition_levels": [{"charges": "+2/+1", "above_valence_band_eV": 0.83, "below_conduction_band_eV": 5.04}, {"charges": "+1/0", "above_valence_band_eV": 2.38, "below_conduction_band_eV": 3.5}], "formation_energy_with_fermi_level_at_valence_band_top_eV": {"+2": -2.12, "+1": -1.28, "0": 1.09}, "formation_energy_with_fermi_level_in_mid_gap_eV": 1.09, "growth_for_these_energies": {"favours_the_defect": "most", "chemical_potentials_from_elements_at_0_K_eV": {"O": -3.81}, "in_equilibrium_with": ["elemental K", "solid K₂CO₃ from the Materials Project", "solid KC₈ from the Materials Project"]}, "opposite_growth": {"chemical_potentials_from_elements_at_0_K_eV": {"O": -1.1}, "in_equilibrium_with": ["O₂ gas at 1000 K and 1 bar"], "adds_to_formation_energy_eV": 2.71}, "unpaired_electrons": {"+2": 0, "+1": 1, "0": 0}, "capture_of_a_carrier": {"charge_before": 1, "captures": "electron", "zero_phonon_line_eV": 3.5, "relaxation_energy_eV": 1.67, "mean_phonon_energy_meV": 95, "huang_rhys_factor": 17.5, "classical_barrier_to_nonradiative_capture_eV": 0.5, "emission_peak_if_radiative_eV": 1.83, "emission_width_at_300_K_eV": 0.96}}, "ground_state": {"method": "r²SCAN", "program": "our DFT code", "energy_above_hull_meV_per_atom": 3, "magnetic_order": "none"}, "notes_on_the_results": {"notes": ["Aligned by the mean electrostatic potential, HSE06's valence-band top lies 0.89 eV below r²SCAN's, and its conduction-band bottom 0.30 eV above r²SCAN's, whose gap is 4.68 eV with the supercell's settings. Unless it is said below, a deep level stays put while those edges move, so its depth changes by that edge's shift.", "At a charge of +2, its nearest C (at first 1.30 Å away) moves about 0.4 Å outwards. At a charge of +1, with one unpaired electron and 94% of the atoms' spin on one C and two O, its nearest C (at first 1.30 Å away) moves about 0.05 Å outwards. At a charge of 0, its nearest C (at first 1.30 Å away) moves about 0.1 Å inwards.", "These energies put the crystal 3 meV per atom above its competing phases of other formulas, which is within the functional's error, so it is taken as level with them, which narrows the chemical potentials' range or fixes them.", "At a charge of +1 the defect can capture an electron from the conduction-band bottom, which frees 3.50 eV. The atoms then move, by 3.4 amu^½ Å in mass-weighted distance, and give 1.67 eV to phonons, so the emission peaks at 1.83 eV. Of that relaxation, 0.57 eV is the correction for the cell's size, mostly for the ions' polarisation beyond it. The motion and its forces are only those within the cell. By the forces that set off that motion, the phonons' mean energy is 95 meV, and so the Huang–Rhys factor is 17. That makes the band 0.94 eV wide at half its height in the cold, and 0.96 eV at 300 K. The two states' parabolas cross 0.50 eV up, which is the classical barrier to capture without light. Any error in HSE06's gap passes into these energies. Stiff modes rule the phonons' mean energy, so the Huang–Rhys factor is a lower bound. The electron is taken from its band's edge, though by this method it first traps itself in this crystal, by 1.15 eV, which would lower the zero-phonon line by as much. In our tests in GaN, this method's emission peaks were 0.15 to 0.9 eV too low.", "No run was made at a negative charge, since the search stops where PBEsol shows no level of the defect's own for more electrons, so such a state isn't ruled out.", "With the Fermi level at the valence-band top, F on O's site and a distant vacancy of F together cost 0.7 eV less, so there this vacancy may turn into such a pair.", "F₂ and O₂ are taken as no richer than at 1000 K and 1 bar, and all else is at 0 K. With the Fermi level less than 1.28 eV above the valence-band top its energy is below zero, so it would form until it had pushed the Fermi level back.", "The level (+2/+1) lies inside r²SCAN's own valence band, and would leave the gap if it moved with that edge to HSE06's. By this method, the last hole at a charge of +2 is bound hardly more deeply, if at all, than one that traps itself in the perfect crystal, which gains 1.06 eV with its self-interaction avoided. So it may belong or pass to the host, and that charge may not be stable. HSE06 often makes so wide a gap too narrow, by a few tenths of an eV or, in the widest, by over 2 eV, so levels may lie further from one edge or both than is given, and one just inside the true gap may be missed. The edges' error also passes into the formation energies of charged states, and of those with a shallow or localised carrier."]}, "run_times": {"this_property": ["Our DFT code, r²SCAN single point (16 atoms, 50 k-points): 9 s on 4 vCPUs (AMD EPYC).", "Our DFT code, HSE06 single point (16 atoms, 3×3×3 k-mesh): 16 s on 16 vCPUs (AMD EPYC).", "Our DFT code, r²SCAN single point with band energies (16 atoms, 80 k-points, bands at 4 k-points): 12 s on 4 vCPUs (AMD EPYC).", "Our DFT code, r²SCAN DFPT Γ-point phonons, permittivity and Born charges with their ground state (16 atoms, 50 k-points, further k-points of its own for the field's response): 29 s on 16 vCPUs (AMD EPYC).", "pydefect, finite-size charge corrections, 7 runs: 2 s each on 4 vCPUs, summing to 14 s.", "Its runs, timed or not, include those on the perfect crystal, and any on an element, but not those behind its hull of competing phases."]}}